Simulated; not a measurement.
{"formula": "C34H28CoN4O10", "space_group": "P-1", "property": "relaxed structure and formation energy", "method": {"name": "r²SCAN+rVV10", "program": "dft", "known_error": "On molecular and organic crystals with hydrogen in our tests, none with a Hubbard U, it put 14 formation energies 0.1 eV per atom below their measured enthalpies, and made volumes 5% too small, on average. Its competing phases and elements may have used any of our builds. Put on one zero, their energies agreed within 0.13 meV per atom in nine of ten, but about one magnetic run in fifty ended in another state."}, "notes": ["The hull is built from a list of measured and predicted phases of these elements, in the same method. Most of those were relaxed by a learned potential and then loosely by DFT, which in a few left the potential's cell as it was.", "In our tests the cohesive energies of 22 transition metals missed by 0.4 eV per atom on average, and a compound carries its elements' errors in proportion.", "The formation energy leaves out zero-point energy, which matters with so much hydrogen, and in our tests those of compounds rich in N–H bonds lay 0.06 to 0.19 eV per atom below their measured enthalpies.", "An organic compound can lie far above the hull and still keep, since its bonds change only over high barriers.", "The groups are judged by their atoms' distances, and leave out bonds to metals.", "A label such as N1 counts that element's sites, in the structure's order.", "The formation energy is relative to N₂ molecules, H₂ molecules, ferromagnetic fcc Co (lower in r²SCAN+rVV10 than its usual form), graphite and O₂ molecules.", "Our list of phases has no other structure of this formula, so none was compared.", "Without a U, the gap in r²SCAN+rVV10 of a compound with moments on an open d shell can be several times too narrow.", "r²SCAN+rVV10 can choose the wrong magnetic order, or give one to a crystal that really has none."], "caution": "Some of these results are doubtful; see the notes after them.", "structure": {"cell": {"a": 8.815, "b": 9.651, "c": 9.927, "alpha": 93.26, "beta": 115.22, "gamma": 106.4}, "sites": [["N", "2i", 0.0229, 0.152, 0.172], ["N", "2i", 0.3712, 0.8988, 0.6505], ["H", "2i", 0.0105, 0.3159, 0.0474], ["H", "2i", 0.0187, 0.4956, 0.2399], ["H", "2i", 0.0357, 0.0024, 0.3126], ["H", "2i", 0.0521, 0.4031, 0.6187], ["H", "2i", 0.0597, 0.1729, 0.5244], ["H", "2i", 0.135, 0.8553, 0.1849], ["H", "2i", 0.2811, 0.908, 0.1268], ["H", "2i", 0.2381, 0.5435, 0.001], ["H", "2i", 0.2921, 0.958, 0.441], ["H", "2i", 0.3549, 0.7571, 0.3288], ["H", "2i", 0.3535, -0.0045, 0.6955], ["H", "2i", 0.4749, 0.5658, 0.3578], ["H", "2i", 0.4554, 0.8338, 0.8568], ["H", "2i", 0.4759, 0.3738, 0.2362], ["Co", "1a", 0, 0, 0], ["C", "2i", 0.0203, 0.2882, 0.1545], ["C", "2i", 0.0242, 0.3879, 0.2619], ["C", "2i", 0.0238, 0.4396, 0.5116], ["C", "2i", 0.0329, 0.3469, 0.3975], ["C", "2i", 0.0366, 0.1139, 0.3033], ["C", "2i", 0.0455, 0.2076, 0.4189], ["C", "2i", 0.1663, 0.2612, 0.8932], ["C", "2i", 0.3417, 0.8802, 0.5058], ["C", "2i", 0.3367, 0.3848, 0.9371], ["C", "2i", 0.3529, 0.5244, -0.0005], ["C", "2i", 0.3778, 0.7689, 0.4457], ["C", "2i", 0.4441, 0.6726, 0.536], ["C", "2i", 0.4346, 0.8093, 0.7412], ["C", "2i", 0.4808, 0.5566, 0.4685], ["C", "2i", 0.4709, 0.6947, 0.6867], ["C", "2i", 0.4755, 0.2127, 0.8654], ["C", "2i", 0.485, 0.3596, 0.9361], ["O", "2i", 0.0212, 0.2753, 0.8032], ["O", "2i", 0.183, 0.1557, 0.9609], ["O", "2i", 0.2082, 0.9429, 0.1645], ["O", "2i", 0.3378, 0.1425, 0.7424], ["O", "2i", 0.3916, 0.8266, 0.0671]], "relaxed_in": "r²SCAN+rVV10", "before_relaxation": {"source": "a measured one from the Crystallography Open Database", "space_group": "P-1", "cell": {"a": 9.028, "b": 9.615, "c": 10.106, "alpha": 93.11, "beta": 113.84, "gamma": 106.22}, "sites": [["N", "2i", 0.0196, 0.1523, 0.1716], ["N", "2i", 0.3737, 0.9048, 0.6504], ["H", "2i", 0.0088, 0.3195, 0.0662], ["H", "2i", 0.0136, 0.483, 0.2453], ["H", "2i", 0.0383, 0.0174, 0.3141], ["H", "2i", 0.056, 0.415, 0.6052], ["H", "2i", 0.0567, 0.1758, 0.5055], ["H", "2i", 0.136, 0.861, 0.175], ["H", "2i", 0.258, 0.91, 0.135], ["H", "2i", 0.2603, 0.5436, 0.0032], ["H", "2i", 0.2899, 0.9413, 0.4461], ["H", "2i", 0.3442, 0.75, 0.3457], ["H", "2i", 0.358, 0.015, 0.701], ["H", "2i", 0.464, 0.5538, 0.37], ["H", "2i", 0.467, 0.8357, 0.8383], ["H", "2i", 0.4767, 0.3604, 0.2521], ["Co", "1a", 0, 0, 0], ["C", "2i", 0.015, 0.2891, 0.1557], ["C", "2i", 0.0187, 0.3878, 0.2622], ["C", "2i", 0.0239, 0.4402, 0.5103], ["C", "2i", 0.0299, 0.3458, 0.3952], ["C", "2i", 0.0338, 0.1134, 0.3005], ["C", "2i", 0.0424, 0.2066, 0.4146], ["C", "2i", 0.1741, 0.2639, 0.8994], ["C", "2i", 0.3385, 0.8792, 0.5078], ["C", "2i", 0.3418, 0.3857, 0.9411], ["C", "2i", 0.3584, 0.5257, 0.0024], ["C", "2i", 0.3706, 0.7653, 0.4475], ["C", "2i", 0.4415, 0.6728, 0.5354], ["C", "2i", 0.4416, 0.8172, 0.7369], ["C", "2i", 0.4764, 0.5538, 0.4679], ["C", "2i", 0.4762, 0.7006, 0.6838], ["C", "2i", 0.4795, 0.2133, 0.869], ["C", "2i", 0.4852, 0.3595, 0.9373], ["O", "2i", 0.0382, 0.2815, 0.8112], ["O", "2i", 0.1859, 0.1585, 0.9667], ["O", "2i", 0.1943, 0.9367, 0.1606], ["O", "2i", 0.3434, 0.1414, 0.7525], ["O", "2i", 0.3935, 0.826, 0.0732]]}}, "values": {"formation_energy_eV_per_atom": -0.284, "energy_above_hull_meV_per_atom": 194, "cohesive_energy_eV_per_atom": 5.22, "band_gap_eV": 0.58, "gap_is_direct": true, "least_direct_gap_eV": 0.58, "density_g_per_cm3": 1.65, "volume_Å3_per_atom": 9.32, "magnetic_order": "ferromagnetic", "kind_of_order_is_decided_in_this_method": false, "net_moment_μB_per_formula_unit": 3.0, "covalent_groups_of_non_metals_per_formula_unit": {"C12H10N2": 1, "C12H12N2": 1, "H2O": 2, "C10H2O8": 1}, "dimensions_of_bonding": 2, "is_polar": false, "nearest_neighbours_Å": {"H–O": 0.99, "H–C": 1.08, "N–H": 1.09, "C–O": 1.25, "C–C": 1.34, "N–C": 1.34, "Co–O": 2.06}, "neighbours": {"N1": "2 C at 1.34 Å (118° apart) and 1 Co at 2.09 Å", "N2": "1 H at 1.09 Å and 2 C at 1.34 Å (C–N–C 122°)", "H1, H2, H3, H4, H5, H8, H9, H10, H12, H13 and H14": "1 C at 1.08 to 1.09 Å", "H6 and H7": "1 O at 0.99 to 1.00 Å, facing 1 O at 1.64 to 1.67 Å (O–H···O 167 to 172°)", "H11": "1 N at 1.09 Å, facing 1 O at 1.53 Å (N–H···O 171°)", "Co": "4 O (2 at 2.06 and 2 at 2.11 Å) and 2 N at 2.09 Å [CoO₄N₂ octahedron]", "C1, C5, C8 and C13": "1 H at 1.08 Å, 1 N at 1.34 Å and 1 C at 1.38 Å (N–C–C 120 to 123°)", "C2, C3, C6, C10, C11, C14 and C15": "1 H at 1.08 to 1.09 Å and 2 C at 1.34 to 1.45 Å (C–C–C 119 to 125°)", "C4, C9, C12 and C17": "3 C at 1.39 to 1.51 Å", "C7 and C16": "2 O at 1.25 to 1.27 Å (126° apart) and 1 C at 1.50 to 1.51 Å", "O1, O4 and O5": "1 C at 1.25 to 1.27 Å", "O2": "1 C at 1.26 Å and 1 Co at 2.06 Å (C–O–Co 130°)", "O3": "2 H at 0.99 and 1.00 Å (107° apart) and 1 Co at 2.11 Å"}, "lowest_mixture_of_other_formulas": [{"formula": "C", "share_of_atoms": 0.429}, {"formula": "(NH4)2CO3·H2O", "space_group": "Pnma", "share_of_atoms": 0.221, "formation_energy_eV_per_atom": -0.855, "structure_is_from": "OQMD"}, {"formula": "NH3·H2O", "space_group": "Pbca", "share_of_atoms": 0.182, "formation_energy_eV_per_atom": -0.675}, {"formula": "H2O", "space_group": "R-3", "share_of_atoms": 0.156, "formation_energy_eV_per_atom": -1.067, "structure_is_from": "the Materials Project"}, {"formula": "Co", "share_of_atoms": 0.013}], "energy_above_that_mixture_meV_per_atom": 194}, "measured": ["Measured at 150 K: a = 9.028 Å, b = 9.615 Å, c = 10.106 Å, α = 93.11°, β = 113.84° and γ = 106.22° (Atria et al., Acta Crystallographica C, 2009; COD 2016919). The relaxed volume is 5.1% smaller. In the measured cell, the relaxed fractional coordinates put every atom but H within 0.14 Å of its measured place, and every H within 0.26 Å. A measured place of H is often rough, above all where it was found with X-rays, which hardly see H and put it too near the atom that it is bonded to."], "notes_on_the_results": {"notes": ["DFT reaches this structure both by itself and after a learned potential has taken the relaxation's first steps. No distortion of lower symmetry was looked for, except any that an order of spins or orbitals brings, so the crystal may be unstable against one.", "Another state ties with parallel spins, which are shown by convention.", "Its volume ends 5% smaller than in the measured structure from which it began. The calculation leaves out thermal and zero-point expansion.", "The strongest bonds, judged by their lengths, form layers and separate C₁₂H₁₂N₂ groups, and the shortest contact between those is H–O at 1.53 Å. Between atoms other than H it is N–O at 2.61 Å.", "The magnetic order is undecided, since the lowest states are too close to rank with confidence. The spins lie 8.8 Å or more apart and hardly couple, so they would be paramagnetic at all but the lowest temperatures.", "The band gap is direct, at the zone-boundary point k = (0, 0, 0.5). Both edges of the gap belong to the minority spin. The valence bands are as high at the zone-boundary point k = (0.5, −0.5, 0), to within 0.01 eV. The conduction bands are as low at the zone-boundary point k = (0.5, 0, 0), to within 0.01 eV. Here k is in the reciprocal axes of the conventional cell."]}, "run_times": {"relaxation_and_ground_state": ["The learned potential PET-OMat, first guess at the structure, which DFT may not use (77 atoms): 53 s on 4 vCPUs (AMD EPYC).", "r²SCAN+rVV10 single point, 18 runs: from 13 s (77 atoms, 3×3×3 k-mesh, light settings) to 2.4 min (77 atoms, 96 k-points, spin-polarised) on 16 vCPUs (AMD EPYC), summing to 17 min.", "r²SCAN+rVV10 relaxation, 10 runs: from 46 s (77 atoms, 72 k-points, 2 steps) to 4.1 min (77 atoms, 36 k-points, spin-polarised, 16 steps) on 16 vCPUs (AMD EPYC), summing to 19 min.", "r²SCAN+rVV10 single point with band energies, 2 runs (77 atoms, 72 k-points, spin-polarised): 2.5 min (bands at 59 k-points) and 3.2 min (bands at 142 k-points) on 16 vCPUs (AMD EPYC).", "Together these used 11 vCPU-hours."]}}